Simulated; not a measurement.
{"formula": "Ba2Mg2Ga", "space_group": "C2/c", "property": "orbital make-up of the electronic states", "method": {"name": "r²SCAN, with Löwdin's projections of the states", "program": "our DFT code", "known_error": "In our tests on 61 crystals, our DFT code and VASP agreed within 0.05 eV on a centre and 1 point on a share nine times in ten, but another choice of orbitals often changes a share by 10 to 60% of itself, and typically moves a centre by 0.1 eV, or by 0.3 for an early metal's d and 0.7 for a metal's p."}, "notes": ["Our DFT code projects the states on free atoms' orbitals, made orthogonal by Löwdin's method, and our own script averages over energy, so counts and shares are approximate.", "A shell's centre is the mean energy of the middle 80% of its filled states, over all its element's atoms, and its marks are the means around their 10% and 90% points. Its count includes its share of the bonds, so a formally empty shell has one too.", "Energies are from the Fermi level, and states are counted down to −17 eV. A shell may have gaps between its marks, so its centre is a mean and needn't be a level. Weight in a distant band can pull a mark far out, and the centre too.", "Densities of states are of both spins, and are converged to about 5%, except beside narrow peaks and in dips. Those at the Fermi level are averaged over about 0.1 eV, so beside a steep edge they take in its tail.", "The rest of the states lies in shells that aren't named, such as most elements' outer s, or in no orbital, as between the atoms. Most metals' empty p shells aren't projected on, so their neighbours' counts and shares take in part of that weight.", "The empty d shell of Ba is projected on for the shares, and not for the counts.", "The d shell of Ba is wide enough to take in part of the neighbours' states, so its weight at the Fermi level can be too high.", "These states are calculated without spin–orbit coupling, which would split Ba 5p."], "structure": {"cell": {"a": 11.984, "b": 7.64, "c": 8.026, "beta": 110.81}, "sites": [["Ba", "8f", 0.1704, 0.0714, 0.1373], ["Mg", "8f", 0.0755, 0.3747, 0.4484], ["Ga", "4e", 0, 0.6942, 0.25]], "relaxed_in": "r²SCAN", "starting_structure": "a calculated one from the Alexandria database"}, "values": {"filled_shells": {"Ba 5p": {"electrons_per_atom": 6.0, "centre_eV": -14.21, "lower_mark_eV": -14.5, "upper_mark_eV": -14.0}, "Ga 4s": {"electrons_per_atom": 1.7, "centre_eV": -5.73, "lower_mark_eV": -6.6, "upper_mark_eV": -2.6}, "Ga 4p": {"electrons_per_atom": 3.7, "centre_eV": -1.34, "lower_mark_eV": -3.3, "upper_mark_eV": -0.3}}, "states_at_the_fermi_level_per_eV_per_atom": 0.55, "mean_states_per_eV_per_atom_in_ranges_from_the_fermi_level": {"−1.5 to 0 eV": 0.68, "−0.3 to 0 eV": 0.72, "0 to 0.3 eV": 0.47, "0 to 1.5 eV": 0.69}, "shares_at_the_fermi_level_percent": {"Ba 5d": 52, "Ga 4p": 24, "Ga 4s": 1, "the rest": 23}, "states_at_the_fermi_level_per_eV_per_atom_of_its_element": {"Ba 5d": 0.72, "Ga 4s": 0.018, "Ga 4p": 0.68}}, "ground_state": {"method": "r²SCAN", "program": "our DFT code", "energy_above_hull_meV_per_atom": 46, "magnetic_order": "none"}, "notes_on_the_results": {"notes": ["Within 1.5 eV of the Fermi level the density of states, per eV and atom and averaged over about 0.1 eV, is highest (1.10) at −0.70 eV. It stays above half of that from −0.88 to +0.03 eV. Within 1.5 eV of the Fermi level it is lowest (0.34) at −1.35 eV."]}, "run_times": {"this_property": ["Our DFT code, r²SCAN single point with density of states, 2 runs (10 atoms, 180 k-points, 1,089-point k-mesh for the density of states): 35 to 55 s each on 16 vCPUs.", "Of these, the runs added for the analysis of the shells (methods run: r²SCAN) used 9.3 vCPU-minutes.", "Of these, the runs added for the analysis of the Fermi level (methods run: r²SCAN) used 15 vCPU-minutes.", "A calculation may also rest on runs that weren't added for it."]}}